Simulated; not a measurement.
{"formula": "Li5NBr2", "space_group": "Immm", "property": "lattice thermal conductivity", "of": {"temperature_K": 300}, "method": {"name": "the phonons' Boltzmann equation with three-phonon, four-phonon and isotope scattering, and wave-like tunnelling between branches, on forces from r²SCAN", "program": "The DFT code, phono3py 4.13 and FourPhonon 1.3, with our own scripts for the force constants", "known_error": "In our test of r²SCAN near 300 K on 7 crystals with such strongly damped phonons, it was typically a factor of 1.4 from the measured value, and mostly too low."}, "notes": ["The crystal is taken as perfectly ordered, and any mixing of its elements on one kind of site, as in a solid solution, would usually lower the conductivity, and greatly if their masses differ widely.", "The conductivity is a mean over directions, for the perfect lattice as it is at 0 K, whether or not that survives to this temperature.", "The force constants were fitted to the forces in 140 randomly displaced supercells, with Born charges found by perturbation theory with r²SCAN.", "The strongest bonds set the cubic forces' share, which says little of a loosely held atom.", "The carriers' medians are weighted by the heat that each mode carries, and that of the free path needn't be the product of the other two. These medians follow whichever modes still carry the heat, so more scattering can raise them.", "Branches are counted from the lowest at each wavevector.", "The phonons' mesh has 1,350 wavevectors, and a listed mode's share of the heat is that of all its equivalent wavevectors together. The modes nearest Γ also stand for the longer waves that the mesh misses, so their shares, and those of the lowest frequencies, depend on the mesh. The four-phonon rates are sampled at random, so the lifetime and share of a mode that is scattered mostly that way can be far off.", "Tunnelling between branches is in the conductivity, and is left out of the shares of the heat and of the medians.", "Wavevectors q are in the reciprocal axes of the conventional cell.", "The remaining notes are on the crystal's structure and ground state.", "The gap in r²SCAN is typically 20 to 30% too narrow, by our tests."], "caution": "Some of these results are doubtful; see the notes after them.", "values": {"conductivity_W_per_m_K": 2.2, "conductivity_by_axis_W_per_m_K": {"a": 2.9, "b": 2.0, "c": 1.8}, "isotopically_pure_conductivity_W_per_m_K": 2.2, "conductivity_in_100_nm_grains_W_per_m_K": 1.7, "conductivity_by_axis_within_one_100_nm_grain_W_per_m_K": {"a": 2.4, "b": 1.4, "c": 1.3}, "frequency_below_which_heat_is_carried_in_100_nm_grains_cm-1": {"50%": 56, "90%": 359}, "percent_of_heat_by_the_lowest_three_branches_in_100_nm_grains": 65, "lattice_thermal_diffusivity_mm2_per_s": 1.1, "isochoric_heat_capacity_MJ_per_m3_K": 1.98, "heat_carriers": {"median_free_path_nm": 20, "median_speed_km_per_s": 2.4, "median_lifetime_ps": 7.3, "percent_of_heat_capacity_that_carries_half_the_heat": 0.86}, "frequency_below_which_heat_is_carried_cm-1": {"50%": 45, "90%": 288}, "percent_of_heat_by_frequency_cm-1": {"0 to 50": 54, "50 to 100": 24, "100 to 150": 4, "150 to 200": 4, "200 to 250": 2, "250 to 300": 2, "300 to 350": 2, "350 to 400": 2, "400 to 450": 2, "over 450": 4}, "percent_of_heat_by_branch": {"1": 25, "2": 23, "3": 26, "4": 2, "5": 3, "6": 2, "7 to 24": 19}, "modes_that_carry_the_most_heat": [{"branch": 3, "at": "q = (0, 1/9, 0)", "equivalent_wavevectors": 2, "frequency_cm-1": 27, "speed_km_per_s": 4.2, "lifetime_ps": 47, "percent_of_heat": 3.8}, {"branch": 3, "at": "q = (1/15, 0, 1/5)", "equivalent_wavevectors": 4, "frequency_cm-1": 35, "speed_km_per_s": 4.4, "lifetime_ps": 22, "percent_of_heat": 3.0}, {"branch": 3, "at": "q = (0, 0, 1/5)", "equivalent_wavevectors": 2, "frequency_cm-1": 24, "speed_km_per_s": 4.2, "lifetime_ps": 41, "percent_of_heat": 2.9}, {"branch": 2, "at": "q = (1/15, 1/9, 0)", "equivalent_wavevectors": 4, "frequency_cm-1": 24, "speed_km_per_s": 2.7, "lifetime_ps": 52, "percent_of_heat": 2.7}, {"branch": 3, "at": "q = (1/15, 0, 0)", "equivalent_wavevectors": 2, "frequency_cm-1": 31, "speed_km_per_s": 5.0, "lifetime_ps": 22, "percent_of_heat": 2.3}, {"branch": 3, "at": "q = (0, 1/9, 1/5)", "equivalent_wavevectors": 4, "frequency_cm-1": 35, "speed_km_per_s": 4.0, "lifetime_ps": 18, "percent_of_heat": 2.1}, {"branch": 1, "at": "q = (1/15, 1/9, 1/5)", "equivalent_wavevectors": 8, "frequency_cm-1": 25, "speed_km_per_s": 2.4, "lifetime_ps": 26, "percent_of_heat": 2.0}, {"branch": 2, "at": "q = (1/15, 1/9, 1/5)", "equivalent_wavevectors": 8, "frequency_cm-1": 29, "speed_km_per_s": 2.8, "lifetime_ps": 19, "percent_of_heat": 1.9}], "heat_capacity_weighted_anharmonic_linewidth_percent_of_frequency": 7.5, "cubic_forces_at_classical_thermal_displacements_percent_of_harmonic": 22, "four_phonon_percent_of_heat_carrying_phonons_scattering": 15, "tunnelling_percent_of_conductivity": 12}, "structure": {"cell": {"a": 3.891, "b": 6.02, "c": 11.733}, "sites": [["Li", "2a", 0, 0, 0], ["Li", "8l", 0, 0.2836, 0.3807], ["N", "2b", 0, 0.5, 0.5], ["Br", "4j", 0.5, 0, 0.3259]], "relaxed_in": "r²SCAN", "starting_structure": "a calculated one from the Materials Project"}, "ground_state": {"method": "r²SCAN", "program": "dft", "energy_above_hull_meV_per_atom": 0, "magnetic_order": "none"}, "notes_on_the_results": {"notes": ["The conductivity would be 17% higher without four-phonon scattering, and unchanged in the relaxation-time approximation.", "Our own correction for the longest sound waves, which phono3py's mesh samples poorly, gives 11% of the conductivity.", "The grains' walls are taken to scatter every phonon. The conductivity in grains includes 0.28 W/(m K) of tunnelling, which was calculated again with the walls' scattering added to the modes' widths. The values by axis within one grain include tunnelling.", "Tunnelling isn't calculated again for the mean values without four-phonon scattering and with one isotope of each element, but is held at 0.28 W/(m K).", "By the fitted force constants, the lowest optical mode at Γ is 82 cm⁻¹, moving the atoms mostly along a, with 99% of its kinetic energy on Br; and the lowest mode of the waves that double the cell, at the zone-boundary point q = (0, 0, 1), is 55 cm⁻¹, moving the atoms mostly along a, with 98% of its kinetic energy on Br. A mode can be low because its atoms are heavy, so these shares needn't show which atom is held most loosely.", "At 300 K its phonons are strongly damped. Heat then also shifts their frequencies, which is left out, and can change the value by a third or more.", "A separate calculation of its harmonic spectrum, by frozen waves, found no imaginary mode at its own wavevectors.", "The remaining notes are on the crystal's structure and ground state.", "An estimate puts this formula's other structure higher. It rests on a stored DFT result in the DFT code's r²SCAN+rVV10, shifted by a fit to the scale of the DFT code's r²SCAN. Only the shift depends on a structure that a learned potential relaxed."]}, "run_times": {"this_property": ["Drawing of randomly displaced supercells: 2 s on 4 vCPUs (AMD EPYC).", "r²SCAN single point, 144 runs: from 6 s (24 atoms, 4 k-points) to 19 s (40 atoms, 2×2×2 k-mesh) on 4 vCPUs (AMD EPYC), summing to 27 min.", "r²SCAN DFPT permittivity and Born charges with their ground state (8 atoms, 120 k-points, further k-points of its own for the field's response): 10 s on 16 vCPUs (AMD EPYC).", "phono3py and FourPhonon, phonon Boltzmann transport with three-phonon scattering and randomly sampled four-phonon processes, after a fit of force constants to given forces (8 atoms, 1,350 three-phonon q-points): 3.7 min on 16 vCPUs (AMD EPYC).", "Together these used 2.8 vCPU-hours."]}}